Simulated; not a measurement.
{"material": "amorphous In₀.₇Sc₀.₃O₁.₂₉N₀.₁₄ on Si", "family": "amorphous insulators on silicon, germanium and other cubic channels", "design": {"channel": "Si", "host": "In", "guest": "Sc", "share": 0.3, "nitrogen": 0.1}, "what": "one cell of amorphous In₀.₇Sc₀.₃O₁.₂₉N₀.₁₄", "formula": "In33Sc14N7O60", "method": "Quenched from the melt with the learned potential PET-MAD, which also gave the vibrations, and relaxed with its cell in r²SCAN (our DFT code). The gap with vibrations is from one snapshot, so its difference from the gap at rest is noisy. A gap is at Γ. It passes over one filled level for every 20 anions, and up to as many empty ones that are spread over fewer than ten atoms. The optical permittivity is from r²SCAN in VASP.", "check_against_measurements": {"summary": "This method failed its check, against internal photoemission from one group on 12 channels and photoemission from seven groups on silicon. Between channels, a change in the insulator's conduction edge over the channel's valence edge was 0.68 eV off (root mean square), where 0.5 was allowed and predicting no change gives 0.70. A change of insulator was 0.69 eV off for electrons, against 0.64, and 0.87 for holes, against 0.92. Without silica, both were about twice as far off as predicting no change. Against internal photoemission, the conduction edges of insulators other than silica lay 0.5 eV too low on silicon, on average, and 0.5 eV too high on germanium. Barriers for holes were 0.7 eV too high on average, and Al₂O₃'s and HfO₂'s on silicon 0.9 to 2.3 eV too high. Nine of the alloy channels weren't compared, SiGe among them. The channel's gap, which the barrier for electrons subtracts, is unchecked, as are the density, the permittivity and the bonds.", "properties": {}}, "caveats": ["By our own rule, a cell is partly crystallised if its cations' strongest Bragg peak is over half a perfect crystal's. Glassy ones have 0.15 to 0.4 of it, and some lie between.", "The hybrid's gaps of these glasses can miss those of real films by about 2 eV either way. Silica's is 9.9 eV against a measured 8.9 (Afanas'ev and Stesmans, 2000)."], "quench_ps": 13.8, "partly_crystallised": false, "density_g_cm3": 5.554, "optical_permittivity_zz": 13.076, "gap_ev": {"r2scan": 3.116, "hse06": 3.966, "dielectric_dependent_pbe0": 3.313, "dielectric_dependent_pbe0_with_vibrations": 3.123}, "cations": {"In": {"anions_around": 5.0, "median_bond_angstrom": 2.154}, "Sc": {"anions_around": 5.571, "median_bond_angstrom": 2.108}}, "largest_force_left_ev_angstrom": 0.058, "structure_from_learned_potential": {"lattice_angstrom": [[11.766, 0.0, 0.0], [0.0, 11.766, 0.0], [0.0, 0.0, 11.766]], "sites_fractional": [["In", 0.1051, 0.7569, 0.8025], ["O", 0.4233, 0.151, 0.982], ["O", 0.7942, 0.8498, 0.2952], ["O", 0.5841, 0.377, 0.9917], ["O", 0.0822, 0.9722, 0.3164], ["O", 0.9634, 0.8575, 0.8443], ["In", 0.8457, 0.1931, 0.8584], ["In", 0.7329, 0.1237, 0.4189], ["O", 0.7574, 0.6038, 0.7493], ["Sc", 0.4369, 0.689, 0.2452], ["O", 0.1893, 0.3629, 0.0159], ["O", 0.3799, 0.2924, 0.2024], ["Sc", 0.7356, 0.9486, 0.9757], ["Sc", 0.0383, 0.9678, 0.9616], ["Sc", 0.2499, 0.7872, 0.0828], ["O", 0.9978, 0.7834, 0.4366], ["O", 0.771, 0.1334, 0.6964], ["Sc", 0.3094, 0.4389, 0.1275], ["O", 0.9558, 0.6111, 0.9012], ["O", 0.9126, 0.5172, 0.3627], ["In", 0.4334, 0.1153, 0.1536], ["In", 0.6995, 0.292, 0.6371], ["O", 0.3206, 0.9705, 0.1118], ["O", 0.951, 0.0301, 0.5187], ["In", 0.7656, 0.1446, 0.146], ["In", 0.1635, 0.4882, 0.6923], ["O", 0.6165, 0.4462, 0.5649], ["N", 0.7158, 0.1323, 0.9685], ["O", 0.677, 0.9022, 0.8147], ["O", 0.9972, 0.0928, 0.8194], ["O", 0.6262, 0.3816, 0.277], ["O", 0.4153, 0.6328, 0.4104], ["Sc", 0.1774, 0.0409, 0.1797], ["O", 0.5314, 0.9865, 0.621], ["In", 0.7852, 0.6664, 0.2968], ["In", 0.9052, 0.4937, 0.7745], ["O", 0.3538, 0.7706, 0.6659], ["O", 0.4862, 0.8617, 0.3606], ["O", 0.836, 0.8644, 0.6553], ["In", 0.2885, 0.5123, 0.4415], ["In", 0.9437, 0.8894, 0.2039], ["O", 0.5721, 0.7484, 0.6113], ["In", 0.9745, 0.9807, 0.6866], ["O", 0.778, 0.3684, 0.7875], ["N", 0.5913, 0.0873, 0.2416], ["O", 0.8859, 0.9911, 0.0632], ["In", 0.8566, 0.6173, 0.0549], ["In", 0.5045, 0.8575, 0.7587], ["O", 0.0615, 0.4075, 0.8078], ["O", 0.322, 0.0854, 0.5655], ["In", 0.417, 0.0214, 0.4216], ["In", 0.1279, 0.2413, 0.8834], ["In", 0.014, 0.3166, 0.1225], ["Sc", 0.4603, 0.4074, 0.633], ["O", 0.2391, 0.7428, 0.2507], ["In", 0.1092, 0.518, 0.9608], ["N", 0.3585, 0.3371, 0.4662], ["O", 0.857, 0.085, 0.2978], ["In", 0.5681, 0.2209, 0.9126], ["In", 0.8526, 0.8704, 0.4728], ["In", 0.9753, 0.616, 0.4898], ["O", 0.211, 0.6032, 0.0803], ["In", 0.6383, 0.4858, 0.858], ["O", 0.4476, 0.5306, 0.1699], ["O", 0.2116, 0.439, 0.2681], ["O", 0.0957, 0.8999, 0.1116], ["O", 0.189, 0.8566, 0.9237], ["O", 0.4981, 0.5126, 0.7617], ["O", 0.6128, 0.7109, 0.2203], ["N", 0.3168, 0.5187, 0.6249], ["N", 0.5596, 0.1321, 0.3616], ["O", 0.7663, 0.5293, 0.188], ["O", 0.1169, 0.8747, 0.6675], ["O", 0.1406, 0.6123, 0.413], ["O", 0.7835, 0.2824, 0.4756], ["O", 0.3063, 0.1006, 0.2975], ["In", 0.0987, 0.593, 0.232], ["O", 0.9465, 0.7051, 0.1937], ["Sc", 0.0096, 0.1121, 0.3832], ["Sc", 0.44, 0.7679, 0.5045], ["Sc", 0.2345, 0.2675, 0.3163], ["O", 0.2448, 0.2421, 0.7478], ["O", 0.1199, 0.2315, 0.4473], ["Sc", 0.6056, 0.4768, 0.132], ["Sc", 0.274, 0.9234, 0.6446], ["O", 0.2053, 0.6129, 0.8275], ["O", 0.0009, 0.4943, 0.1081], ["O", 0.7913, 0.6805, 0.4785], ["O", 0.9665, 0.2713, 0.9609], ["O", 0.4892, 0.721, 0.8675], ["O", 0.01, 0.585, 0.6584], ["O", 0.7799, 0.7735, 0.9855], ["In", 0.8117, 0.7663, 0.8088], ["In", 0.3086, 0.0124, 0.9402], ["O", 0.6692, 0.5841, 0.9992], ["O", 0.2986, 0.8794, 0.4777], ["Sc", 0.6981, 0.9829, 0.6556], ["N", 0.5368, 0.2662, 0.7289], ["In", 0.4932, 0.3031, 0.3517], ["O", 0.101, 0.1968, 0.2237], ["In", 0.2364, 0.2415, 0.5746], ["In", 0.6231, 0.8987, 0.2537], ["In", 0.6718, 0.6112, 0.5897], ["In", 0.4377, 0.1217, 0.7039], ["N", 0.3712, 0.9801, 0.7851], ["O", 0.7089, 0.9668, 0.4849], ["O", 0.1562, 0.0962, 0.9948], ["O", 0.4133, 0.7562, 0.0926], ["In", 0.1615, 0.8168, 0.3886], ["Sc", 0.376, 0.6331, 0.7661], ["O", 0.853, 0.2911, 0.1927], ["In", 0.7973, 0.3924, 0.3245], ["In", 0.5784, 0.7403, 0.0235], ["O", 0.6095, 0.9118, 0.074]]}, "structure_after_r2scan": {"lattice_angstrom": [[11.622, -0.057, -0.288], [-0.057, 11.878, 0.303], [-0.288, 0.303, 11.875]], "sites_fractional": [["In", 0.1426, 0.7816, 0.7933], ["O", 0.417, 0.1726, 0.9801], ["O", 0.8131, 0.8546, 0.2884], ["O", 0.5675, 0.4008, 0.9833], ["O", 0.0716, 0.9622, 0.3065], ["O", 0.9855, 0.8486, 0.8357], ["In", 0.8485, 0.1961, 0.8827], ["In", 0.7408, 0.1134, 0.4457], ["O", 0.7473, 0.599, 0.7585], ["Sc", 0.4351, 0.708, 0.2608], ["O", 0.2204, 0.3899, 0.0105], ["O", 0.3781, 0.2996, 0.2118], ["Sc", 0.7337, 0.9568, 0.9679], ["Sc", 0.0417, 0.9739, 0.9447], ["Sc", 0.2507, 0.7914, 0.0884], ["O", 0.0191, 0.7766, 0.4801], ["O", 0.6801, 0.1017, 0.6225], ["Sc", 0.3116, 0.453, 0.1417], ["O", 0.9362, 0.6129, 0.9036], ["O", 0.9535, 0.486, 0.3593], ["In", 0.4261, 0.1347, 0.1529], ["In", 0.6985, 0.2918, 0.631], ["O", 0.3267, 0.9861, 0.1118], ["O", 0.93, 0.0288, 0.5106], ["In", 0.7331, 0.1628, 0.1573], ["In", 0.1491, 0.4583, 0.7004], ["O", 0.6145, 0.4432, 0.5486], ["N", 0.7043, 0.1429, 0.9747], ["O", 0.6754, 0.9003, 0.8036], ["O", 0.9539, 0.0779, 0.8144], ["O", 0.6278, 0.3598, 0.2739], ["O", 0.4198, 0.6399, 0.4267], ["Sc", 0.1783, 0.0387, 0.1735], ["O", 0.4959, 0.943, 0.5881], ["In", 0.7768, 0.6766, 0.295], ["In", 0.8936, 0.4865, 0.7826], ["O", 0.3561, 0.7695, 0.6765], ["O", 0.4826, 0.86, 0.3573], ["O", 0.837, 0.8493, 0.6502], ["In", 0.2899, 0.5158, 0.4438], ["In", 0.9461, 0.8789, 0.1793], ["O", 0.5943, 0.7535, 0.6114], ["In", 0.9668, 0.9774, 0.6805], ["O", 0.8028, 0.3347, 0.7713], ["N", 0.5824, 0.0934, 0.2486], ["O", 0.895, 0.9849, 0.0381], ["In", 0.8518, 0.6116, 0.0612], ["In", 0.502, 0.8384, 0.7862], ["O", 0.055, 0.4195, 0.8418], ["O", 0.3444, 0.0988, 0.5677], ["In", 0.4164, 0.0176, 0.4161], ["In", 0.1482, 0.2641, 0.906], ["In", 0.9923, 0.3119, 0.1319], ["Sc", 0.4608, 0.408, 0.6249], ["O", 0.2665, 0.7731, 0.2571], ["In", 0.1087, 0.5359, 0.9653], ["N", 0.3601, 0.3423, 0.4689], ["O", 0.8456, 0.1086, 0.3007], ["In", 0.5607, 0.2462, 0.9072], ["In", 0.8652, 0.8586, 0.4674], ["In", 0.9816, 0.6018, 0.4837], ["O", 0.1962, 0.6166, 0.0991], ["In", 0.6083, 0.5405, 0.8712], ["O", 0.4543, 0.54, 0.1864], ["O", 0.2068, 0.4341, 0.274], ["O", 0.1021, 0.9004, 0.1012], ["O", 0.2135, 0.8689, 0.9247], ["O", 0.5052, 0.5292, 0.729], ["O", 0.6137, 0.731, 0.2333], ["N", 0.2991, 0.5076, 0.6271], ["N", 0.5624, 0.128, 0.3676], ["O", 0.7596, 0.5309, 0.2141], ["O", 0.1385, 0.9227, 0.678], ["O", 0.1471, 0.6205, 0.4004], ["O", 0.7862, 0.2813, 0.4794], ["O", 0.3009, 0.1017, 0.2951], ["In", 0.0773, 0.5661, 0.2404], ["O", 0.9439, 0.6967, 0.1968], ["Sc", 0.0079, 0.1028, 0.3722], ["Sc", 0.4464, 0.7807, 0.5122], ["Sc", 0.2304, 0.2625, 0.3174], ["O", 0.1926, 0.2796, 0.7321], ["O", 0.1266, 0.2093, 0.4454], ["Sc", 0.6009, 0.4703, 0.1418], ["Sc", 0.3006, 0.9416, 0.6399], ["O", 0.2006, 0.6185, 0.824], ["O", 0.9926, 0.486, 0.1002], ["O", 0.7993, 0.6633, 0.4721], ["O", 0.9869, 0.2458, 0.9793], ["O", 0.5001, 0.6901, 0.8825], ["O", 0.9904, 0.5266, 0.6409], ["O", 0.7796, 0.7791, 0.9859], ["In", 0.8269, 0.7588, 0.818], ["In", 0.3265, 0.0199, 0.9354], ["O", 0.6706, 0.591, 0.0266], ["O", 0.2958, 0.8849, 0.4801], ["Sc", 0.6715, 0.919, 0.6205], ["N", 0.534, 0.271, 0.7243], ["In", 0.4966, 0.3003, 0.3654], ["O", 0.0957, 0.1912, 0.2211], ["In", 0.2445, 0.2395, 0.5768], ["In", 0.6312, 0.9118, 0.2687], ["In", 0.6722, 0.6028, 0.5888], ["In", 0.4995, 0.1038, 0.6836], ["N", 0.4072, 0.9876, 0.7897], ["O", 0.7027, 0.9358, 0.4531], ["O", 0.1671, 0.0979, 0.9765], ["O", 0.4164, 0.7617, 0.0945], ["In", 0.1634, 0.8103, 0.3857], ["Sc", 0.36, 0.6163, 0.7498], ["O", 0.826, 0.3112, 0.1766], ["In", 0.8034, 0.3882, 0.3313], ["In", 0.5852, 0.7482, 0.0467], ["O", 0.6242, 0.9202, 0.0823]]}, "run_times": ["r²SCAN and HSE06 on the channel's crystal in our DFT code (8 atoms): 26 s on 16 vCPUs (Intel Xeon).", "melt, quench and vibrations of the glass with PET-MAD, 6 runs (114 atoms): 2,376 to 3,893 s each on 4 vCPUs (AMD EPYC).", "r²SCAN relaxation of the glass in our DFT code, 6 runs (114 atoms): 214 to 729 s each on 16 vCPUs (AMD EPYC, Intel Xeon).", "levels of the glass in our DFT code, once with HSE06 and twice with dielectric-dependent PBE0, 6 runs (114 atoms): 359 to 646 s each on 16 vCPUs (AMD EPYC).", "melt and quench of the insulator on the channel with PET-MAD, 10 runs (232 atoms): 570 to 1,318 s each on 16 vCPUs (AMD EPYC, Intel Xeon).", "r²SCAN relaxation of the stack in our DFT code, 10 runs (232 atoms): 145 to 749 s each on 16 vCPUs (AMD EPYC, Intel Xeon)."]}